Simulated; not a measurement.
{"formula": "Hf3TiO8", "space_group": "I-42m", "property": "point defect", "of": {"defect": "N on O's site", "site": ["O", "8i", 0.2238, 0.2238, 0.4084]}, "method": {"name": "r²SCAN supercell at one k-point, searched from several starting structures in PBEsol, relaxed in VASP, given its energies by single points in our DFT code, corrected for its size, and set against HSE06's band edges", "program": "VASP 6.6.1 for the supercells' structures, with our DFT code for their energies, our DFT code for the band edges and the permittivity, and pydefect 0.10.1 for the correction", "known_error": "Twenty-four acceptors' levels were 0.26 eV from measured ones on average, and mostly too deep; formation energies were 0.5 eV off for Schottky and Frenkel pairs, nearly all in halides, and a like calculation of neutral oxygen vacancies was 0.8 eV off. All those tests but the oxygen vacancies' had VASP's energies for the supercells, and not our DFT code's. The cells weren't relaxed again in our DFT code, which would usually change the energies only slightly."}, "notes": ["No charge more positive than +3 was calculated, though it may reach one, so a level may be missing, and the formation energy too high. Only the nearest neighbours are listed, so longer bonds may be left out. In such a compound of Ti, HSE06's gap may be too wide as well as too narrow, and the levels' depths err with it. The edges' error also passes into the formation energies of charged states, and of those with a shallow or localised carrier.", "The remaining notes are on the crystal's structure and ground state.", "In a wide-gap oxide of Ti, V, Nb, Ta, Mo or W, the gap in r²SCAN is typically 0 to 15% below the measured edge of absorption, by our tests."], "caution": "Some of these results are doubtful; see the notes after them.", "values": {"host_band_gap_eV": 5.16, "stable_charges": [3, 1, -1], "further_charges_may_be_stable": true, "transition_levels": [{"charges": "+3/+1", "above_valence_band_eV": 1.77, "below_conduction_band_eV": 3.38}, {"charges": "+1/-1", "above_valence_band_eV": 2.12, "below_conduction_band_eV": 3.04}], "formation_energy_with_fermi_level_at_valence_band_top_eV": {"+3": null, "+2": null, "+1": null, "0": 3.04, "-1": 4.54}, "formation_energy_with_fermi_level_in_mid_gap_eV": 1.96, "growth_for_these_energies": {"favours_the_defect": "most", "chemical_potentials_from_elements_at_0_K_eV": {"N": -1.03, "O": -3.56}, "in_equilibrium_with": ["the phases into which the crystal would decompose, in its place", "N₂ gas at 1000 K and 1 bar", "solid HfO₂ from the Materials Project", "solid TiN from the Materials Project"]}}, "structure": {"cell": {"a": 5.012, "c": 10.408}, "sites": [["Hf", "2a", 0, 0, 0], ["Hf", "4d", 0, 0.5, 0.25], ["Ti", "2b", 0, 0, 0.5], ["O", "8i", 0.208, 0.208, 0.1572], ["O", "8i", 0.2238, 0.2238, 0.4084]], "relaxed_in": "r²SCAN", "starting_structure": "an ordered model of a disordered alloy, made by putting other elements into a structure from the Materials Project or the Crystallography Open Database and relaxing it with the learned potential PET-OMat"}, "ground_state": {"method": "r²SCAN", "program": "our DFT code", "energy_above_hull_meV_per_atom": 35, "magnetic_order": "none"}, "notes_on_the_results": {"notes": ["Charges from +3 to −1 were calculated, in a supercell of 60 atoms whose images lie 9.5 Å apart. There, at one mean-value k-point, away from Γ, VASP relaxed 15 defect structures with PBEsol, and then, with r²SCAN, the best at each charge that the defect held. A relaxation stops, often at its first step in the second functional, once it is predicted to gain under 4 meV more in the first or 8 meV in the second, and that gain is counted. One that runs out of steps may have up to 50 meV left. The size correction (after Kumagai and Oba) uses a static permittivity of 17 to 56 by axis. Of two sites it is on the one that is lowest at a charge of −1, by 0.18 eV in PBEsol. Its other charges were started only there, and on another site its levels may differ.", "Aligned by the mean electrostatic potential, HSE06's valence-band top lies 0.67 eV below r²SCAN's, and its conduction-band bottom 0.64 eV above r²SCAN's, whose gap is 3.84 eV with the supercell's settings. These values leave out spin–orbit coupling, which hardly changes the ground state's gap. Unless it is said below, a deep level stays put while those edges move, so its depth changes by that edge's shift.", "The formation energies and levels are from single points in our DFT code with r²SCAN, at the same k-point, on the structures that VASP relaxed: the perfect cell's and the defect's at charges of +3, +2, +1, 0 and −1. The elements' energies are our DFT code's too, as the chemical potentials are. The structures, the spins and the orbitals that decide which states count are VASP's. So are r²SCAN's own gap and band edges above.", "The level (+3/+1) takes more than one electron at once, but a charge between may be stable, so a negative U isn't shown. The level (+1/−1) takes more than one electron at once (negative U), and there the charge 0 lies 0.62 eV higher.", "At a charge of −1, it has 1 Ti at 1.84 Å and 3 Hf at 2.14 to 2.29 Å, where O had 1 Ti at 1.85 Å and 3 Hf at 2.18 to 2.43 Å. At a charge of +1, it has 1 O at 1.48 Å, 1 Ti at 1.93 Å and 1 Hf at 2.27 Å, where O had 1 Ti at 1.85 Å and 1 Hf at 2.18 Å, and lies 0.8 Å off the site, and one O atom has moved 0.8 Å towards the defect's site. At a charge of +3, it has 2 O at 1.44 Å, 1 Ti at 2.01 Å and 1 Hf at 2.26 Å, where O had 1 Ti at 1.85 Å and 1 Hf at 2.18 Å, and lies 1.4 Å off the site.", "These energies put the crystal 35 meV per atom above its competing phases of other formulas, so it is taken as level with them, which narrows the chemical potentials' range or fixes them.", "N₂ and O₂ are taken as no richer than at 1000 K and 1 bar, and all else is at 0 K. With the Fermi level near enough to the valence-band top, or less than 0.62 eV below the conduction-band bottom, its energy is below zero, so it would form until it had pushed the Fermi level back.", "With two or more holes, this defect may have a lower structure than the search found, since the atoms around it can then bond or move in more ways than were tried. So the values that this is likeliest to change aren't given, and the others are for the structures that were found."]}, "run_times": {"this_property": ["Our DFT code, HSE06 single point with band energies (12 atoms, 75 k-points, bands at 5 k-points): 58 s on 16 vCPUs (AMD EPYC).", "Our DFT code, r²SCAN single point with band energies (12 atoms, 147 k-points, bands at 4 k-points): 11 s on 4 vCPUs (AMD EPYC).", "Our DFT code, r²SCAN DFPT Γ-point phonons, permittivity and Born charges with their ground state (12 atoms, 75 k-points, 75-point k-mesh for the density and further k-points of its own for the field's response): 20 s on 16 vCPUs (AMD EPYC).", "Our DFT code, r²SCAN DFPT Γ-point phonons with their ground state (12 atoms, 288 k-points): 49 s on 16 vCPUs (AMD EPYC).", "pydefect, finite-size charge corrections, 16 runs: 2 to 3 s each on 4 vCPUs, summing to 34 s.", "Our DFT code, r²SCAN single point, 6 runs (60 atoms, 1 k-point): from 17 s to 52 s (charged cell) on 4 vCPUs (Intel Xeon), summing to 3.5 min.", "Its runs, timed or not, include those on the perfect crystal, and any on an element, but not those behind its hull of competing phases."]}}